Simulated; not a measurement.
{"formula": "LiTl2SnBr5", "space_group": "Cmc2_1", "property": "electric field gradients and quadrupole couplings", "method": {"name": "r²SCAN+rVV10", "program": "dft", "known_error": "In our tests on 74 crystals, 83 quadrupole couplings of various elements lay typically 10% from the measured ones, and within 25% four times in five, though small ones can be far off."}, "notes": ["The gradients are for atoms at rest. Vzz is the tensor's principal value of largest size. A coupling is the size of eQVzz/h, for the isotope's tabulated quadrupole moment Q (Stone, IAEA, INDC(NDS)-0833, 2021). A site's number counts its element's sites in the structure's order.", "Spin–orbit coupling is left out, which can move the gradients at and beside Tl and Sn. In our tests it moved some heavy elements' by next to nothing, and Bi's in Bi₂Se₃ by over half.", "We haven't compared a gradient at Tl1 and Tl2 with measurement, so the known error doesn't cover it.", "The remaining notes are on the crystal's structure and ground state.", "Without spin–orbit coupling, the gap in r²SCAN+rVV10 of a halide of Tl or Pb is typically about 10% too narrow.", "With spin–orbit coupling a gap in r²SCAN+rVV10 is usually too narrow, so it needn't be nearer the real one than the gap without."], "caution": "The crystal's structure or ground state is in some doubt; see the notes after the results.", "values": {"sites": {"Li": {"Vzz_1e21_V_per_m2": 0.059, "asymmetry": 0.41, "isotope": "7Li", "quadrupole_coupling_size_MHz": 0.057, "highest_NQR_line_MHz": 0.029}, "Tl1": {"Vzz_1e21_V_per_m2": 2.89, "asymmetry": 0.42}, "Tl2": {"Vzz_1e21_V_per_m2": -6.32, "asymmetry": 0.78}, "Sn": {"Vzz_1e21_V_per_m2": -6.81, "asymmetry": 0.34}, "Br1": {"Vzz_1e21_V_per_m2": -5.53, "asymmetry": 0.46, "Vzz_axis": "towards a neighbouring Li", "isotope": "79Br", "quadrupole_coupling_size_MHz": 41.3, "highest_NQR_line_MHz": 21.3}, "Br2": {"Vzz_1e21_V_per_m2": 17.8, "asymmetry": 0.2, "Vzz_axis": "towards a neighbouring Sn", "isotope": "79Br", "quadrupole_coupling_size_MHz": 133, "highest_NQR_line_MHz": 67.0}, "Br3": {"Vzz_1e21_V_per_m2": -8.81, "asymmetry": 0.16, "Vzz_axis": "towards a neighbouring Li", "isotope": "79Br", "quadrupole_coupling_size_MHz": 65.8, "highest_NQR_line_MHz": 33.0}, "Br4": {"Vzz_1e21_V_per_m2": -13.6, "asymmetry": 0.38, "Vzz_axis": "at 87° to its shortest bond (to Sn)", "isotope": "79Br", "quadrupole_coupling_size_MHz": 101, "highest_NQR_line_MHz": 51.9}, "Br5": {"Vzz_1e21_V_per_m2": -3.99, "asymmetry": 0.7, "Vzz_axis": "at 66° to its shortest bond (to Li)", "isotope": "79Br", "quadrupole_coupling_size_MHz": 29.8, "highest_NQR_line_MHz": 16.1}}}, "structure": {"cell": {"a": 4.392, "b": 18.762, "c": 13.461}, "sites": [["Li", "4a", 0, 0.0399, 0], ["Tl", "4a", 0, 0.3731, 0.0823], ["Tl", "4a", 0, 0.3979, 0.7311], ["Sn", "4a", 0, 0.3111, 0.3773], ["Br", "4a", 0, 0.0145, 0.6678], ["Br", "4a", 0, 0.166, 0.4045], ["Br", "4a", 0, 0.1769, 0.0314], ["Br", "4a", 0, 0.2156, 0.7325], ["Br", "4a", 0, 0.4886, 0.4192]], "relaxed_in": "r²SCAN+rVV10", "starting_structure": "a calculated one from the Alexandria database"}, "ground_state": {"method": "r²SCAN+rVV10", "program": "dft", "energy_above_hull_meV_per_atom": 18, "magnetic_order": "none"}, "notes_on_the_results": {"notes": ["By Löwdin's projections, Br2's p orbital along the axis of Vzz holds 1.66 electrons, and the two across it 1.83 each on average; Br3's p orbital along the axis of Vzz holds 1.89 electrons, and the two across it 1.77 each on average; Br4's p orbital along the axis of Vzz holds 1.86 electrons, and the two across it 1.74 each on average. These counts move charge from anions to cations, so they compare only between sites with like neighbours, and to about 0.03 electron. In our tests an imbalance of under 0.2 electron followed the gradient poorly.", "The remaining notes are on the crystal's structure and ground state.", "The crystal's relaxation moved far from the starting structure."]}, "run_times": {"this_property": ["r²SCAN+rVV10 single point with electric field gradients (18 atoms, 80 k-points): 13 s on 16 vCPUs (AMD EPYC).", "r²SCAN+rVV10 single point (18 atoms, 80 k-points): 27 s on 16 vCPUs (Intel Xeon).", "Together these used 11 vCPU-minutes."]}}